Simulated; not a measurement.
{"formula": "IrAl4Ge", "space_group": "I4_1/amd", "property": "phonon-limited electrical resistivity", "method": {"name": "Harmonic phonons and their coupling to the electrons by linear response in PBEsol, with spin–orbit coupling, and then the Boltzmann equation, whose result our own script scales to the converged plasma energy", "program": "dft", "known_error": "In our tests on 16 heavy metals it gave 0.6 to 1.3 times the measured resistivities, and typically 0.85 times."}, "notes": ["The mesh of phonons stands for a supercell 12 Å wide. The electrons' smearing of 0.4 eV, with which the phonons were calculated, can hide a weak charge-density wave. For the sums over the Fermi surface, the phonons and their coupling were interpolated onto a much denser mesh.", "The resistivity that is given without an axis is the inverse of the conductivity's mean over directions, the mean free path is a mean too, and the plasma energy a root mean square.", "In our tests on 19 superconductors, which were without spin–orbit coupling, λ in PBEsol missed the value inferred from experiment by a factor of 1.4 on average.", "It's in PBEsol since we don't run r²SCAN's linear response with spin–orbit coupling."], "caution": "Some of these results are doubtful; see the notes after them.", "values": {"resistivity_300K_microohm_cm": 18, "resistivity_by_axis_300K_microohm_cm": {"a": 18, "c": 17}, "resistivity_rise_300K_percent_per_K": 0.38, "resistivity_77K_microohm_cm": 2.4, "resistivity_of_8nm_wire_along_best_of_three_axes_300K_microohm_cm": 45, "current_weighted_mean_free_path_300K_nm": 11, "drude_lifetime_300K_fs": 13, "electronic_thermal_conductivity_by_wiedemann_franz_300K_W_per_m_K": 41, "plasma_energy_eV": 4.5, "plasma_energy_by_axis_eV": {"a": 4.5, "c": 4.6}, "root_mean_square_fermi_speed_1e6_m_per_s": 0.73, "states_of_both_spins_at_fermi_level_per_eV_per_atom": 0.26, "electron_phonon_coupling_lambda": 0.33, "transport_electron_phonon_coupling": 0.33, "phonon_energy_below_which_half_of_the_transport_coupling_lies_meV": 19, "phonon_energy_below_which_half_of_the_resistivity_at_77K_lies_meV": 12}, "structure": {"origin_choice": 2, "cell": {"a": 5.985, "c": 11.818}, "sites": [["Ir", "4a", 0, 0.75, 0.125], ["Al", "16f", 0.227, 0, 0], ["Ge", "4b", 0, 0.25, 0.375]], "relaxed_in": "r²SCAN", "starting_structure": "a calculated one from the Alexandria database"}, "ground_state": {"method": "r²SCAN", "program": "dft", "energy_above_hull_meV_per_atom": 0, "magnetic_order": "none"}, "notes_on_the_results": {"notes": ["The values aren't for the structure given, but for the one to which it relaxes again in PBEsol without spin–orbit coupling, where its volume is 0.4% smaller.", "The density of states is averaged over much less than 0.1 eV, and a mean over that range differs from it.", "In μΩ cm, the resistivity is 1207 times the transport coupling, λ_tr, over the square of the plasma energy in eV, times 0.92 for how fully 300 K excites the phonons, and times 1.00 for the rest: the current favours the states that scatter least, and the bands change within kT of the Fermi level. The rise with temperature and the value at 77 K are by Ziman's formula, which at 77 K lay 10 to 80% above the full Boltzmann equation in our tests.", "The wire is a square one along a, the best of three directions at right angles, whose walls scatter every electron diffusely. Wires in other directions may differ: in our two tests on cubic metals, they gave up to 7% more in NiAl, and about twice as much in ReO₃.", "The mean free path isn't scaled to the converged plasma energy, and its convergence with the mesh for the Fermi surface wasn't checked. With an eighth of the points on the mesh for the Fermi surface, the resistivity comes out within 1%, and the wire's differs by under 1%. The full mesh's density of states is within 3% of the converged one. The phonons' own mesh wasn't refined. The phonons were calculated directly at none of the wavevectors that would double the primitive cell, so an instability there could be missed."]}, "run_times": {"this_property": ["PBEsol single point, 2 runs (12 atoms): 3 s (75 k-points) and 9 s (432 k-points) on 4 vCPUs (Intel Xeon).", "PBEsol relaxation (12 atoms, 200 k-points, 5 steps): 9 s on 4 vCPUs (Intel Xeon).", "PBEsol+SOC DFPT electron–phonon coupling with its ground state, Boltzmann resistivity and Eliashberg equations (12 atoms, 243 k-points, 9-point q-mesh, 4,608-point fine k- and q-mesh): 2.6 h on 60 vCPUs (Intel Xeon).", "Together these used 157 vCPU-hours."]}}